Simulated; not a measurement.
{"material": "amorphous SiO₂/largely crystalline HfO₂ with an oxide layer of 50% Ag and 50% Dy", "family": "dipole layers between amorphous silica and largely crystalline hafnia", "design": {"dopant": "Ag", "codopant": "Dy", "share": 50}, "added_cations_1e14_per_cm2": {"Ag": 3.63, "Dy": 3.63}, "method": "Learned potentials made this structure. NEP89 quenched the two films, and PET-MAD relaxed them, and then, with every mass set to 25 u, melted the middle of the stack at 5000 K, held it at 3200 K for 4.5 ps, cooled it to 1400 K in 9 ps and then to 100 K, and relaxed it. r²SCAN in our DFT code at 500 eV (PAW, Γ point, dipole correction) then relaxed it for up to 12 steps, towards 0.12 eV/Å. Atoms tagged 0 stayed where the potentials put them, and those tagged 2 moved as one body. The undoped stacks' and crystalline oxides' values were calculated beforehand in our DFT code, with the same PAW files. A threshold shift is the vacuum step of a blank, which is the same stack with a layer of HfO₂, less this stack's. The learned potential is poor for open 4f shells, so it melted Y in place of Dy, and only the DFT relaxation tells the two apart. There Dy is trivalent, with its 4f electrons held in the core, so their levels are left out of the gap.", "check_against_measurements": "This method missed its check: for six elements, differences between mean shifts were 0.32 V off, where 0.25 was allowed and predicting no change gives 0.44. That supports a large change's direction, and not its size. The other quantities are unchecked. No measured shift was compared for Ag. Measured with Dy alone, in other stacks: about −0.25 V from a 1 nm cap, of which an unknown share reached the interface (Van Elshocht et al., Journal of Vacuum Science and Technology B 27, 209, 2009).", "limits": "There is no silicon channel, gate metal or fixed charge, and the layer was put at the interface by hand. The potentials have no explicit long-range electrostatics. PET-MAD's energies favour large dipoles more than r²SCAN's do, so it probably exaggerates differences between layers. The slab's free faces can set its gap. The melt's height is fixed by an assumed volume for each oxide, which the added thickness mostly repeats.", "note": "This is one small glass. Its step scatters from glass to glass by 0.6 to 1.2 V, depending on the layer, so only the mean of many is a prediction. A state's shares are as our DFT code divides it among the atoms, and another division would give other shares.", "caution": "Some of these results are doubtful; see the notes after them.", "zero_of_the_shifts": "The blank only adds HfO₂ to HfO₂, which should shift nothing, yet its vacuum step lies 0.26 ± 0.05 V from that of the stack with no layer, for an unknown cause. So the zero of these shifts is unsure by about that much, and those from the blank were mostly more negative than the measured ones.", "threshold_shift_of_all_cells_V": {"mean": -0.834, "standard_error": 0.084, "cells": 120, "mean_from_the_stack_with_no_layer": -0.566}, "r2SCAN": {"vacuum_step_hafnia_less_silica_eV": -1.149, "slab_gap_eV": 3.02, "highest_filled_state_shares": {"O": 0.43, "Si": 0.01, "Hf": 0.02, "Dy": 0.0, "Ag": 0.54}, "lowest_empty_state_shares": {"O": 0.47, "Si": 0.04, "Hf": 0.04, "Dy": 0.03, "Ag": 0.41}, "threshold_shift_V": 0.602, "largest_force_left_eV_per_angstrom": 0.053, "dopants": {"Ag": {"effective_coordination_number": 2.72, "oxygen_bond_angstrom": 2.239, "share_of_its_oxygens_on_Si": 0.36, "share_of_its_oxygens_on_Hf": 0.73}, "Dy": {"effective_coordination_number": 5.26, "oxygen_bond_angstrom": 2.236, "share_of_its_oxygens_on_Si": 0.5, "share_of_its_oxygens_on_Hf": 0.7}}, "Si_O_Si_bridges": 40, "oxygens_on_one_Si": 16, "O_O_bonds": 0}, "structure_from_the_learned_potentials": {"cell_angstrom": [10.5, 10.5, 29.0], "elements": "O O Si Si O O O O O Si O O O Si Si Si O O Si O Si O O Si O Si O Si O O O O O O O Si Si O Si O Si Si Si O O O Si Si O Si O O O O Si O O Si O O O O O O Si O O O O O Si O Hf O O O O Hf Hf Hf O O O O O Hf O Hf O Hf O O O O Hf Hf O O Hf O O O Hf Hf Hf O O O O Hf O O Hf O O Hf Hf O O O O O O O O Hf O Hf O O O O Hf O O O Hf Hf O Hf O O Hf O O O Dy Ag Dy O O Dy Dy O Ag Ag O O Ag O", "tags": "0101110001010011111010110011101101100000001000010100000110111011010100112212122211112121211122221212111212221122211211221221111211121221222112121111111111111111", "positions_angstrom": [[4.548, 9.423, 6.257], [9.825, 3.469, 9.341], [1.286, 8.733, 8.866], [0.568, 2.496, 9.753], [0.14, 9.549, 15.116], [3.94, 2.549, 10.868], [8.358, 1.677, 8.427], [8.595, 7.397, 7.72], [8.01, 4.345, 7.532], [4.932, 5.509, 9.936], [7.079, 8.586, 5.767], [0.354, 1.374, 10.903], [4.397, 6.359, 8.644], [4.321, 5.8, 7.147], [7.591, 6.604, 11.361], [1.212, 8.928, 16.13], [8.97, 8.965, 9.756], [9.93, 9.664, 12.036], [5.252, 8.449, 14.737], [0.946, 1.65, 8.409], [9.342, 7.492, 9.152], [2.76, 8.645, 8.178], [5.937, 1.457, 9.659], [8.277, 4.727, 13.886], [8.089, 6.135, 5.541], [7.242, 4.876, 6.188], [2.571, 3.66, 12.775], [4.754, 2.546, 9.476], [1.66, 7.441, 15.673], [6.336, 0.711, 5.285], [6.113, 6.279, 10.713], [2.63, 2.505, 15.095], [6.229, 2.314, 7.324], [9.854, 4.927, 14.318], [4.668, 2.216, 13.641], [0.662, 1.818, 6.798], [0.393, 9.435, 6.191], [3.767, 2.085, 8.259], [6.037, 2.273, 5.727], [2.039, 2.406, 6.222], [8.977, 3.139, 7.996], [6.831, 1.205, 8.325], [0.766, 10.41, 11.486], [0.237, 0.528, 5.892], [6.647, 10.227, 7.704], [4.456, 2.57, 5.586], [3.451, 2.866, 6.842], [8.486, 9.455, 11.248], [1.895, 8.942, 5.749], [2.92, 3.78, 11.231], [9.952, 2.892, 6.713], [6.951, 3.549, 5.215], [3.434, 4.455, 7.124], [9.718, 8.455, 5.598], [8.378, 7.651, 6.133], [3.662, 5.208, 10.92], [1.657, 3.581, 10.259], [3.227, 8.516, 6.604], [7.594, 0.252, 11.346], [6.847, 8.17, 14.798], [1.926, 10.473, 12.589], [3.613, 6.975, 6.277], [7.836, 3.242, 13.423], [7.687, 8.153, 11.861], [6.135, 9.835, 6.207], [8.706, 6.402, 10.175], [0.512, 7.299, 9.042], [4.034, 4.787, 14.592], [0.296, 9.447, 7.804], [5.799, 5.492, 6.581], [3.559, 3.356, 14.064], [1.468, 9.473, 10.297], [1.428, 0.114, 22.255], [5.263, 8.868, 21.776], [5.023, 10.054, 14.646], [0.06, 0.118, 23.728], [8.974, 8.145, 19.285], [9.265, 1.863, 23.355], [1.428, 7.114, 22.254], [9.265, 8.862, 23.358], [7.59, 5.214, 15.302], [0.836, 9.088, 17.728], [1.336, 0.199, 20.09], [9.35, 0.272, 19.566], [5.308, 7.117, 23.734], [3.364, 6.372, 15.565], [8.12, 0.113, 23.784], [2.355, 5.291, 19.094], [2.54, 1.864, 21.971], [7.699, 3.645, 17.974], [3.876, 3.945, 19.575], [7.919, 0.311, 14.231], [0.061, 7.117, 23.728], [8.12, 3.614, 23.782], [4.012, 8.862, 23.359], [6.677, 7.114, 22.26], [8.428, 5.633, 17.936], [0.013, 5.37, 21.771], [8.662, 9.218, 15.185], [7.788, 1.864, 21.972], [6.23, 8.58, 18.17], [3.934, 1.474, 18.27], [2.405, 0.293, 18.128], [1.428, 3.614, 22.254], [0.243, 8.93, 19.645], [8.119, 7.113, 23.785], [5.308, 0.116, 23.733], [7.789, 5.365, 21.971], [7.866, 5.683, 12.623], [5.309, 1.95, 19.559], [7.791, 8.863, 21.972], [5.309, 3.616, 23.734], [4.012, 5.363, 23.36], [0.563, 5.39, 17.908], [1.187, 3.769, 20.104], [4.013, 1.863, 23.361], [4.95, 8.468, 19.685], [6.431, 6.991, 20.216], [0.014, 8.868, 21.772], [5.262, 5.369, 21.777], [1.093, 7.04, 20.058], [0.06, 3.615, 23.726], [2.868, 3.615, 23.782], [9.074, 7.375, 16.055], [6.246, 0.062, 20.054], [5.378, 5.286, 19.634], [6.499, 3.589, 20.104], [6.677, 0.113, 22.261], [9.055, 3.437, 19.454], [3.367, 9.361, 19.083], [3.07, 5.414, 17.234], [2.868, 0.114, 23.783], [10.486, 2.023, 19.635], [0.013, 1.869, 21.769], [2.541, 8.864, 21.968], [8.25, 10.018, 16.908], [9.264, 5.364, 23.356], [6.676, 3.614, 22.26], [5.262, 1.869, 21.776], [9.726, 5.472, 16.257], [6.67, 1.877, 18.057], [2.867, 7.114, 23.781], [7.803, 9.75, 18.784], [2.54, 5.364, 21.97], [2.481, 10.016, 16.166], [3.875, 6.688, 19.532], [9.713, 5.659, 19.665], [3.068, 8.418, 12.082], [3.094, 0.554, 14.297], [9.197, 3.469, 16.69], [6.054, 4.944, 17.794], [6.91, 6.793, 16.722], [6.76, 1.494, 12.904], [4.812, 7.606, 16.137], [6.034, 0.753, 16.26], [8.753, 1.887, 15.411], [5.392, 4.048, 9.356], [4.19, 7.666, 13.78], [1.534, 3.517, 16.723], [0.959, 1.712, 17.965]]}, "structure_after_r2SCAN": {"cell_angstrom": [10.5, 10.5, 29.0], "elements": "O O Si Si O O O O O Si O O O Si Si Si O O Si O Si O O Si O Si O Si O O O O O O O Si Si O Si O Si Si Si O O O Si Si O Si O O O O Si O O Si O O O O O O Si O O O O O Si O Hf O O O O Hf Hf Hf O O O O O Hf O Hf O Hf O O O O Hf Hf O O Hf O O O Hf Hf Hf O O O O Hf O O Hf O O Hf Hf O O O O O O O O Hf O Hf O O O O Hf O O O Hf Hf O Hf O O Hf O O O Dy Ag Dy O O Dy Dy O Ag Ag O O Ag O", "tags": "0101110001010011111010110011101101100000001000010100000110111011010100112212122211112121211122221212111212221122211211221221111211121221222112121111111111111111", "positions_angstrom": [[4.548, 9.423, 6.257], [9.828, 3.471, 9.337], [1.286, 8.733, 8.866], [0.576, 2.506, 9.75], [-0.164, 9.151, 15.122], [3.965, 2.536, 10.876], [8.358, 1.677, 8.427], [8.595, 7.397, 7.72], [8.01, 4.345, 7.532], [4.931, 5.502, 9.937], [7.079, 8.586, 5.767], [0.358, 1.4, 10.912], [4.397, 6.359, 8.644], [4.321, 5.8, 7.147], [7.614, 6.488, 11.367], [0.904, 8.538, 16.148], [8.927, 8.895, 9.777], [9.868, 9.705, 12.014], [4.954, 8.081, 14.816], [0.946, 1.65, 8.409], [9.34, 7.448, 9.16], [2.76, 8.645, 8.178], [5.938, 1.457, 9.652], [8.125, 4.469, 13.837], [8.089, 6.135, 5.541], [7.242, 4.876, 6.188], [2.529, 3.577, 12.758], [4.758, 2.546, 9.474], [1.344, 7.035, 15.716], [6.336, 0.711, 5.285], [6.125, 6.266, 10.699], [2.35, 2.279, 15.023], [6.229, 2.314, 7.324], [9.688, 4.636, 14.323], [4.466, 1.903, 13.697], [0.662, 1.818, 6.798], [0.393, 9.435, 6.191], [3.767, 2.085, 8.259], [6.037, 2.273, 5.727], [2.039, 2.406, 6.222], [8.977, 3.139, 7.996], [6.831, 1.205, 8.325], [0.713, 10.412, 11.462], [0.237, 0.528, 5.892], [6.647, 10.227, 7.704], [4.456, 2.57, 5.586], [3.451, 2.866, 6.842], [8.439, 9.359, 11.272], [1.895, 8.942, 5.749], [2.928, 3.754, 11.232], [9.952, 2.892, 6.713], [6.951, 3.549, 5.215], [3.434, 4.455, 7.124], [9.718, 8.455, 5.598], [8.378, 7.651, 6.133], [3.674, 5.183, 10.934], [1.689, 3.578, 10.222], [3.227, 8.516, 6.604], [7.429, 0.068, 11.312], [6.549, 7.801, 14.835], [1.846, 10.388, 12.597], [3.613, 6.975, 6.277], [7.659, 3.01, 13.32], [7.791, 8.005, 11.956], [6.135, 9.835, 6.207], [8.719, 6.326, 10.162], [0.512, 7.299, 9.042], [3.922, 4.456, 14.718], [0.296, 9.447, 7.804], [5.799, 5.492, 6.581], [3.397, 3.092, 14.076], [1.413, 9.494, 10.276], [1.146, -0.337, 22.284], [4.981, 8.418, 21.804], [4.725, 9.684, 14.752], [-0.222, -0.333, 23.756], [8.69, 7.732, 19.27], [8.983, 1.413, 23.384], [1.146, 6.664, 22.282], [8.983, 8.412, 23.386], [7.392, 4.9, 15.245], [0.546, 8.668, 17.752], [1.075, -0.254, 20.112], [9.084, -0.166, 19.607], [5.026, 6.666, 23.763], [3.09, 6.008, 15.617], [7.838, -0.337, 23.812], [2.118, 4.863, 19.113], [2.258, 1.413, 22.0], [7.461, 3.233, 17.918], [3.618, 3.503, 19.576], [7.651, -0.028, 14.192], [-0.221, 6.666, 23.757], [7.838, 3.164, 23.811], [3.73, 8.412, 23.388], [6.395, 6.664, 22.289], [8.194, 5.217, 17.931], [-0.269, 4.919, 21.799], [8.345, 8.861, 15.188], [7.506, 1.414, 22.0], [5.992, 8.134, 18.208], [3.675, 1.009, 18.309], [2.139, -0.169, 18.188], [1.146, 3.164, 22.283], [-0.054, 8.474, 19.67], [7.837, 6.663, 23.813], [5.026, -0.335, 23.761], [7.507, 4.914, 22.0], [7.824, 5.48, 12.577], [5.051, 1.522, 19.582], [7.509, 8.413, 22.0], [5.027, 3.165, 23.763], [3.73, 4.913, 23.389], [0.319, 4.945, 17.914], [0.887, 3.344, 20.13], [3.731, 1.412, 23.39], [4.702, 8.025, 19.712], [6.17, 6.535, 20.243], [-0.268, 8.418, 21.8], [4.98, 4.918, 21.805], [0.816, 6.59, 20.081], [-0.222, 3.165, 23.755], [2.586, 3.164, 23.811], [8.79, 7.042, 16.099], [5.98, -0.378, 20.079], [5.138, 4.842, 19.655], [6.236, 3.155, 20.141], [6.395, -0.338, 22.289], [8.798, 2.964, 19.397], [3.107, 8.885, 19.104], [2.83, 5.047, 17.274], [2.586, -0.337, 23.811], [10.226, 1.567, 19.655], [-0.269, 1.418, 21.798], [2.259, 8.414, 21.996], [7.935, 9.661, 16.905], [8.982, 4.913, 23.385], [6.394, 3.164, 22.289], [4.98, 1.419, 21.805], [9.506, 5.164, 16.264], [6.423, 1.469, 18.092], [2.585, 6.663, 23.81], [7.534, 9.347, 18.784], [2.258, 4.914, 21.998], [2.173, 9.63, 16.189], [3.623, 6.243, 19.578], [9.495, 5.135, 19.672], [2.794, 8.29, 12.298], [2.866, 0.286, 14.417], [8.952, 3.115, 16.625], [5.816, 4.527, 17.803], [6.655, 6.387, 16.746], [6.564, 1.268, 12.88], [4.531, 7.231, 16.21], [5.77, 0.415, 16.269], [8.546, 1.55, 15.323], [5.388, 4.046, 9.34], [3.895, 7.304, 13.853], [1.186, 3.084, 16.692], [0.706, 1.27, 17.994]]}, "notes_on_the_results": {"known_limit": "Where our DFT code holds a lanthanide's 4f shell in the core, it uses pslibrary's PAW files with an added f projector. That projector was set by agreement with VASP, so a repeat in VASP isn't wholly independent. "}, "run_times": ["melt and quench of 2 cells with the learned potential PET-MAD, 64 runs (160 atoms): 2,062 to 4,887 s each on 4 vCPUs (AMD EPYC, Intel Xeon).", "r²SCAN relaxation in our DFT code, 120 runs (160 atoms): 135 to 909 s each on 16 vCPUs (AMD EPYC, Intel Xeon).", "HSE06 single point in our DFT code, 3 runs (160 atoms): 547 to 818 s each on 16 vCPUs (AMD EPYC)."]}